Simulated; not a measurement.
{"formula": "Tb(OH)3", "space_group": "P6_3/m", "property": "Bader charges", "method": {"name": "r²SCAN, with Bader's analysis of the density", "program": "our DFT code", "known_error": "In our tests on ten compounds of lanthanides with 4f in the core, our DFT code's charge on the lanthanide was 0.03 to 0.08 e higher than VASP's, and no other element's differed by more."}, "notes": ["A Bader charge is not an oxidation state: in a salt it's usually smaller, and in an alloy it also counts how the atoms share the space.", "Our own script averages the atoms' charges, and gives any maximum of the density on a bond between two like atoms of a non-metal or metalloid to those atoms.", "The remaining notes are on the crystal's structure and ground state.", "Tb is calculated as trivalent, with its 4f electrons held in the core, so their moment and levels are left out. Its PAW file is pslibrary's, regenerated with an added f projector that was set by agreement with VASP.", "The gap in r²SCAN is usually too narrow, but the 4f levels that are left out, above all Pr's and Tb's, can really lie inside a wide gap, and make the real one narrower still."], "structure": {"cell": {"a": 6.28, "c": 3.556}, "sites": [["Tb", "2c", "1/3", "2/3", 0.25], ["O", "6h", 0.3951, 0.0834, 0.25], ["H", "6h", 0.2761, 0.1373, 0.25]], "relaxed_in": "r²SCAN", "starting_structure": "a measured one from the Crystallography Open Database"}, "values": {"mean_charges_e": {"Tb": 2.27, "O": -1.3, "H": 0.55}, "mean_basin_volumes_Å3": {"Tb": 13.0, "O": 13.1, "H": 2.8}}, "ground_state": {"method": "r²SCAN", "program": "our DFT code", "energy_above_hull_meV_per_atom": 0, "magnetic_order_without_4f_moments": "none"}, "notes_on_the_results": {"notes": ["The remaining notes are on the crystal's structure and ground state.", "Only estimates put some other structures of this formula higher, so one may still be lower. They rest partly on stored DFT results in VASP's r²SCAN, shifted by a fit to the scale of our DFT code's r²SCAN, and partly on a structure that a learned potential relaxed, and DFT didn't."]}, "run_times": {"this_property": ["Our DFT code, r²SCAN single point with Bader charges (14 atoms, 396 k-points): 11 s on 4 vCPUs (AMD EPYC)."]}}